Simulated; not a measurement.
{"formula": "Ca12Ag6Al", "space_group": "Im-3", "property": "optical response and colour of a metal", "method": {"name": "r²SCAN", "program": "dft", "known_error": "In our tests on 21 metals, its reflectance near 633 nm missed the measured one by 4 percentage points in the median, but by 19 to 28 in copper, TiN and AuAl₂, and in an earlier test by 38 in VN."}, "notes": ["The spectrum is that of independent particles, without local fields or spin–orbit coupling. The free electrons' damping isn't calculated, but taken as 0.1 eV. The transitions between bands are smeared by 0.1 eV, and their lifetimes, which would smooth peaks and dips, are left out.", "A reflectance is a flat surface's at normal incidence, and the colour is that of its mirror reflection in daylight. They and ε are means over polarisations. The film is free-standing and has that mean ε, and the sunlight is AM1.5G. The sphere is far smaller than the wavelength, and a value for a range is a mean over photon energy.", "r²SCAN puts the filled d bands of Ag too high, so any transitions from them begin too low, in a true metal by some tenths of an eV.", "The lowest plasmon is taken as the first energy at which ε₁ rises through zero with an ε₂ under 2, or under 5 if that zero is sharp. The strongest peak of energy loss can lie far higher. Over 8 eV ε₁ often grazes zero, so the plasmon can be many eV wide, and another zero could have counted. Its energy hasn't been tested against measurement."], "structure": {"cell": {"a": 10.496}, "sites": [["Ca", "24g", 0, 0.1811, 0.2904], ["Ag", "12e", 0.1302, 0, 0.5], ["Al", "2a", 0, 0, 0]], "relaxed_in": "r²SCAN", "starting_structure": "a calculated one from the Alexandria database"}, "values": {"unscreened_plasma_energy_of_free_electrons_eV": 2.29, "lowest_plasmon_eV": 9.65, "interband_onset_eV": null, "reflectance_percent": {"450 nm": 61, "550 nm": 67, "633 nm": 67, "650 nm": 67}, "permittivity_at_633_nm": {"ε1": -9.8, "ε2": 10}, "interband_ε2": {"0.5 eV": 111, "0.75 eV": 61, "1 eV": 27, "1.25 eV": 16, "1.5 eV": 16, "2 eV": 9.6, "3 eV": 3.8, "5 eV": 2.6}, "plasmonic_quality_−ε1/ε2_at_633_nm": 0.95, "colour_CIELAB": {"L*": 85, "a*": -1, "b*": 5, "C*": 5}, "sunlight_absorbed_by_an_opaque_piece_percent": 32, "daylight_through_a_10_nm_film_percent": 45, "absorption_of_a_small_sphere_in_water_um2_per_um3": {"400 to 700 nm": 44, "700 to 1350 nm": 6.3}, "mean_interband_ε2_from_800_to_2500_nm": 40}, "ground_state": {"method": "r²SCAN", "program": "dft", "energy_above_hull_meV_per_atom": 52, "magnetic_order": "none"}, "notes_on_the_results": {"notes": ["The mean ε₁ first rises through zero at 4.57 eV, but with an ε₂ of 2.4 that is too damped to count as a plasmon. With such a loss a zero counts only if its width is under a fifth of its energy, and this one's width is more than that energy. The lowest zero that is sharp, or has little loss, is the plasmon at 9.65 eV.", "Up to 8 eV, the mean ε₂ of the transitions between bands has a local peak of 3.1 at 6.0 eV. It is already over 1 at 0.3 eV, the lowest energy that is looked at, so no onset is given. A clear window, in which it stays under 1 just above the plasmon, is looked for only where the plasmon lies under 5 eV.", "Between 0.5 and 5 eV, a small sphere of it in water absorbs with its most prominent peak at 3.32 eV, where its cross-section for each volume is 109 μm² per μm³ and ε is −2.7 + 3.0i. The sphere's plasmon needs ε₁ near −3.5 and a small ε₂."]}, "run_times": {"this_property": ["r²SCAN single point with independent-particle optics (19 atoms, 5×5×5 k-mesh, 334 bands, k·p interpolation between the k-points): 6.2 min on 4 vCPUs (Intel Xeon)."]}}